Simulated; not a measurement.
{"formula": "Rb2NaPbF6", "space_group": "I4/m", "property": "a calculation that gave no result", "of": {"calculation": "a fit to the energies of spin orders", "settings": {"transition": "Néel"}}, "method": {"name": "a fit to the energies of spin orders, for the crystal as relaxed in r²SCAN", "program": "The DFT code for the ground state"}, "notes": ["The remaining notes are on the crystal's structure and ground state.", "r²SCAN can choose the wrong magnetic order, or give one to a crystal that really has none."], "caution": "The crystal's structure or ground state is in some doubt; see the notes after the results.", "structure": {"cell": {"a": 6.266, "c": 9.022}, "sites": [["Rb", "4d", 0, 0.5, 0.25], ["Na", "2a", 0, 0, 0], ["Pb", "2b", 0, 0, 0.5], ["F", "4e", 0, 0, 0.252], ["F", "8h", 0.2101, 0.2928, 0]], "relaxed_in": "r²SCAN", "starting_structure": "a calculated one from the Open Quantum Materials Database"}, "ground_state": {"method": "r²SCAN", "program": "dft", "energy_above_hull_meV_per_atom": 41, "magnetic_order": "antiferromagnetic"}, "notes_on_the_results": {"notes": ["The calculation in r²SCAN gave no ordering temperature. The couplings were to be fitted to the energies of collinear orders. 13 runs were made, in cells of up to 20 atoms, of which 9 are left out, for moments that changed their sizes or directions. The k-meshes have 64 to 125 points. That leaves too few to fix the couplings, so there are no values. Spins that turn over or change size with their order don't follow a Heisenberg model.", "The remaining notes are on the crystal's structure and ground state.", "In r²SCAN, a gap as narrow as this crystal's is often half the real one, or less.", "By the formula's charges, its Pb has a partly filled s shell, so in the real crystal those ions may split into two valences, and have no moments. In our tests the lowest forms of BaBiO₃, SrBiO₃ and BiO₂ had two Bi sites and no moments."]}, "run_times": {"this_calculation": ["r²SCAN single point, 7 runs (20 atoms, spin-polarised): from 4 s (64 k-points) to 9 s (72 k-points) on 16 vCPUs, summing to 44 s.", "r²SCAN single point, 6 runs (10 atoms, 5×5×5 k-mesh, spin-polarised): 5 to 11 s each on 4 vCPUs (AMD EPYC), summing to 44 s.", "Together these used 15 vCPU-minutes."]}}